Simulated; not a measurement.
{"formula": "PbSnS2", "space_group": "Pmc2_1", "property": "band gap", "method": {"name": "HSE06, without phonons or spin–orbit coupling, but for the values that name the coupling", "program": "dft", "known_error": "In our tests on 56 compounds of Tl, Pb or Bi, HSE06 without spin–orbit coupling missed the measured gap by 0.5 eV on average, and was usually too wide."}, "notes": ["HSE06's band edges were sought on its k-mesh, at points where the ground state's bands lie at or near their edges, and where its own levels pointed to a narrower gap. So a place that symmetry doesn't fix is usually taken from those bands, and is only rough.", "The change that spin–orbit coupling makes to the gap is from HSE06 made self-consistent with it.", "In our tests on 16 gaps under 4 eV, HSE06 with the coupling was 0.2 eV narrower than measured on average, and it can be 1 eV narrower in an ionic crystal.", "Coordinates of k are in the reciprocal axes of the conventional cell."], "caution": "The crystal's structure or ground state is in some doubt; see the notes after the results.", "structure": {"cell": {"a": 4.054, "b": 4.346, "c": 11.448}, "sites": [["Pb", "2a", 0, 0.1352, 0], ["Sn", "2b", 0.5, 0.3781, 0.2399], ["S", "2a", 0, 0.2323, 0.7568], ["S", "2b", 0.5, 0.2966, 0.461]], "relaxed_in": "r²SCAN+rVV10", "starting_structure": "a calculated one from the Materials Project"}, "values": {"band_gap_eV": 1.18, "gap_type": "indirect", "valence_top_at": "zone-boundary point k = (0, 0.5, 0)", "conduction_bottom_at": "near k = (0.35, 0, 0)", "least_direct_gap_eV": 1.58, "least_direct_gap_at": "near k = (0.33, 0, 0)", "band_gap_with_spin_orbit_eV": 0.81, "least_direct_gap_with_spin_orbit_eV": 1.17}, "measured": ["Measured on PbSnS2 (Pnma): optical gap 1.05 eV."], "ground_state": {"method": "r²SCAN+rVV10", "program": "dft", "energy_above_hull_meV_per_atom": 0, "band_gap_eV": 0.99, "band_gap_with_spin_orbit_eV": 0.62, "magnetic_order": "none"}, "notes_on_the_results": {"notes": ["The remaining notes are on the crystal's structure and ground state.", "Learned potentials relaxed some other structures of this formula and put them higher, and DFT didn't calculate them, so one may still be lower."]}, "run_times": {"this_property": ["HSE06 single point with band energies, 2 runs (8 atoms): 13 s (18 k-points, bands at 2 k-points) and 14 s (72 k-points, bands at 6 k-points) on 16 vCPUs.", "HSE06+SOC single point with band energies (8 atoms, 18 k-points, bands at 2 k-points): 56 s on 16 vCPUs (AMD EPYC).", "Together these used 22 vCPU-minutes."]}}